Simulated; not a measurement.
{"formula": "Rb2KNpF6", "space_group": "P2_1/c", "property": "magnetic ground state among collinear orders", "method": {"name": "r²SCAN+U (U = 1 eV on Np)", "program": "dft", "known_error": "Our tests don't give its error for the magnetic order of a compound of Np or Pu, and it can choose the wrong order, or give one to a crystal that really has none."}, "notes": ["The moments are spins alone, and a site's is that within a sphere whose radius is about 0.4 of its atom's shortest bond.", "The values with spin–orbit coupling rest on a further run, with no atom moved and the spins started along c. All the others leave it out. A small change in an actinide's spin doesn't show that the coupling matters little.", "The moments on neptunium are the spins alone, without the orbital moment, which opposes the spin and is usually as large or larger. The real moments on neptunium, and their order, may be quite different, or they may vanish.", "With spin–orbit coupling a gap in r²SCAN+U is usually too narrow, so it needn't be nearer the real one than the gap without."], "caution": "Some of these results are doubtful; see the notes after them.", "values": {"magnetic_order": "ferromagnetic", "kind_of_order_is_decided_in_this_method": false, "net_moment_μB_per_formula_unit": 4.0, "magnetisation_T": 0.22, "site_moments_μB": {"Np": 3.44}, "with_spin_orbit": {"sizes_of_spin_moments_μB": {"Np": 3.32}, "net_spin_moment_μB_per_formula_unit": 3.88}, "without_it_on_the_same_k_points": {"sizes_of_spin_moments_μB": {"Np": 3.44}, "net_spin_moment_μB_per_formula_unit": 4.0}}, "structure": {"cell": {"a": 6.567, "b": 6.85, "c": 11.398, "beta": 124.93}, "sites": [["Rb", "4e", 0.2356, 0.0537, 0.7534], ["K", "2a", 0, 0, 0], ["Np", "2d", 0.5, 0, 0.5], ["F", "4e", 0.1651, 0.1929, 0.442], ["F", "4e", 0.2601, 0.7212, 0.4421], ["F", "4e", 0.3752, 0.0513, 0.267]], "relaxed_in": "r²SCAN+U (U = 1 eV on Np)", "starting_structure": "a calculated one from the Alexandria database"}, "ground_state": {"method": "r²SCAN+U", "program": "dft", "energy_above_hull_meV_per_atom": 48}, "notes_on_the_results": {"notes": ["The lowest orders that were compared lie within 1 meV per magnetic atom of each other, so in this method the crystal would order only below about 10 K, if at all, unless other pairs of spins couple more strongly.", "The magnetic order is undecided, since the lowest states are too close to rank with confidence. One of them has opposed spins and no net moment, and the values are for another.", "This is the lowest state found from eight collinear starts. The gap depends on the order: in r²SCAN+U and on the same k-points, another state, with opposed spins and no net moment, has a gap that is 0.06 eV wider.", "The electrons with a U may settle in several states, and this is the lowest that a search found in this cell."]}}